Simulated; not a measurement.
{"material": "amorphous Ta₀.₈Zr₀.₂O₂.₄ on GaN", "family": "amorphous insulators on GaN and silicon carbide", "design": {"channel": "GaN", "host": "Ta", "guest": "Zr", "share": 0.2, "nitrogen": 0}, "what": "one periodic stack of amorphous Ta₀.₈Zr₀.₂O₂.₄ and GaN(0001), with two interfaces", "formula": "Ga120Ta24Zr6H18N120O81", "method": "Quenched from the melt with the learned potential PET-MAD, and partly relaxed in r²SCAN with the channel's inner planes held. The barriers use this stack's line-up, HSE06 edges for the channel, and dielectric-dependent PBE0 edges for the vibrating glass. The channel is two mirrored halves, whose backs are capped with hydrogen and face each other across a gap.", "check_against_measurements": {"summary": "Barriers for holes were compared with 18 photoemission values from three groups, mostly of simple oxides on GaN. A change of insulator within one group's values was 0.63 eV off, against 1.03 eV for predicting no change, but among the metal oxides alone it was hardly better than predicting no change. Barriers for electrons failed the same check (1.6 eV off, no better than no change), and oxynitrides, the interface's own dipole and the other properties are unchecked.", "properties": {"barrier for holes": {"bar": "missed, with an error in a change of 0.63 eV, where 0.5 was allowed and predicting no change gives 1.03", "least_change_taken_as_resolved": "0.65 eV"}}, "failed": {"barrier for electrons": "an error in a change of 1.63 eV, against a bar of 0.50 and 1.60 for predicting no change"}}, "known_limit": "Against 12 measured cases on GaN and SiC, ten of this method's conduction edges were within about 0.8 eV, as often high as low. MgO's was about 3 eV too low, and that of an oxide of Al and Ti 1.5 eV too high. So a change in the barrier for electrons between insulators was no better than predicting none.", "caveats": ["By our own rule, a cell is partly crystallised if its cations' strongest Bragg peak is over half a perfect crystal's. Glassy ones have 0.15 to 0.4 of it, and some lie between.", "The hybrid's gaps of these glasses can miss those of real films by about 2 eV either way. Silica's is 9.9 eV against a measured 8.9 (Afanas'ev and Stesmans, 2000), and MgO's barriers on GaN are 2.3 eV for holes and 0.1 for electrons, against a measured 1.2 and 2.8 (Supardan and colleagues, 2019)."], "against_photoemission": "This very pair wasn't compared. In the check's Ta₂O₅ on GaN, the insulator's conduction edge over the channel's valence edge is 0.78 eV above one group's measured value, and the barrier for holes is 0.44 eV above one group's measured value. This design may miss by another amount.", "quench_ps": 13.8, "partly_crystallised": false, "strongest_bragg_peak_of_the_cations": 0.282, "barriers_ev": {"electrons": 1.222, "holes": 1.187}, "r2scan_gap_at_one_k_point_ev": 2.294, "largest_force_left_ev_angstrom": 0.055, "structure_from_learned_potential": {"lattice_angstrom": [[9.567, 5.524, 0.0], [-9.567, 5.524, 0.0], [0.0, 0.0, 45.683]], "sites_fractional": [["Ga", 0.9973, 0.5026, 0.6141], ["Ga", 0.1663, 0.8372, 0.6145], ["Ga", 0.998, 0.0041, 0.6176], ["Ga", 0.1633, 0.3374, 0.6156], ["Ga", 0.3348, 0.6694, 0.6141], ["Ga", 0.3301, 0.1676, 0.6138], ["Ga", 0.5, 0.4994, 0.6138], ["Ga", 0.6665, 0.8331, 0.6149], ["Ga", 0.4963, 0.0003, 0.6131], ["Ga", 0.6644, 0.3355, 0.6129], ["Ga", 0.8335, 0.6711, 0.611], ["Ga", 0.8278, 0.1657, 0.6147], ["N", 0.1662, 0.669, 0.6007], ["N", 0.3303, 0.9998, 0.5995], ["N", 0.1612, 0.1704, 0.6014], ["N", 0.332, 0.5009, 0.6008], ["N", 0.4999, 0.8343, 0.6006], ["N", 0.4969, 0.3319, 0.5996], ["N", 0.6655, 0.6673, 0.5988], ["N", 0.833, 0.0016, 0.6012], ["N", 0.6636, 0.1672, 0.5992], ["N", 0.8328, 0.5022, 0.5997], ["N", 0.0016, 0.8412, 0.6005], ["N", 0.9951, 0.3345, 0.601], ["Ga", 0.1667, 0.6673, 0.5577], ["Ga", 0.3329, 0.9999, 0.5572], ["Ga", 0.1651, 0.1669, 0.5582], ["Ga", 0.3331, 0.4997, 0.5578], ["Ga", 0.5004, 0.8334, 0.5576], ["Ga", 0.4995, 0.3329, 0.5572], ["Ga", 0.6661, 0.6668, 0.5569], ["Ga", 0.8338, 0.0001, 0.5582], ["Ga", 0.6666, 0.1666, 0.5572], ["Ga", 0.8334, 0.4998, 0.557], ["Ga", 0.0011, 0.8358, 0.5576], ["Ga", 0.9992, 0.3331, 0.5579], ["N", 0.0, 0.5, 0.5433], ["N", 0.1667, 0.8333, 0.5433], ["N", 0.0, 0.0, 0.5433], ["N", 0.1667, 0.3333, 0.5433], ["N", 0.3333, 0.6667, 0.5433], ["N", 0.3333, 0.1667, 0.5433], ["N", 0.5, 0.5, 0.5433], ["N", 0.6667, 0.8333, 0.5433], ["N", 0.5, 0.0, 0.5433], ["N", 0.6667, 0.3333, 0.5433], ["N", 0.8333, 0.6667, 0.5433], ["N", 0.8333, 0.1667, 0.5433], ["Ga", 0.0, 0.5, 0.5005], ["Ga", 0.1667, 0.8333, 0.5005], ["Ga", 0.0, 0.0, 0.5005], ["Ga", 0.1667, 0.3333, 0.5005], ["Ga", 0.3333, 0.6667, 0.5005], ["Ga", 0.3333, 0.1667, 0.5005], ["Ga", 0.5, 0.5, 0.5005], ["Ga", 0.6667, 0.8333, 0.5005], ["Ga", 0.5, 0.0, 0.5005], ["Ga", 0.6667, 0.3333, 0.5005], ["Ga", 0.8333, 0.6667, 0.5005], ["Ga", 0.8333, 0.1667, 0.5005], ["N", 0.1667, 0.6667, 0.4865], ["N", 0.3333, 1.0, 0.4865], ["N", 0.1667, 0.1667, 0.4865], ["N", 0.3333, 0.5, 0.4865], ["N", 0.5, 0.8333, 0.4865], ["N", 0.5, 0.3333, 0.4865], ["N", 0.6667, 0.6667, 0.4865], ["N", 0.8333, 1.0, 0.4865], ["N", 0.6667, 0.1667, 0.4865], ["N", 0.8333, 0.5, 0.4865], ["N", 0.0, 0.8333, 0.4865], ["N", 1.0, 0.3333, 0.4865], ["Ga", 0.1667, 0.6667, 0.4436], ["Ga", 0.3333, 1.0, 0.4436], ["Ga", 0.1667, 0.1667, 0.4436], ["Ga", 0.3333, 0.5, 0.4436], ["Ga", 0.5, 0.8333, 0.4436], ["Ga", 0.5, 0.3333, 0.4436], ["Ga", 0.6667, 0.6667, 0.4436], ["Ga", 0.8333, 1.0, 0.4436], ["Ga", 0.6667, 0.1667, 0.4436], ["Ga", 0.8333, 0.5, 0.4436], ["Ga", 0.0, 0.8333, 0.4436], ["Ga", 1.0, 0.3333, 0.4436], ["N", 0.0, 0.5, 0.4296], ["N", 0.1667, 0.8333, 0.4296], ["N", 0.0, 0.0, 0.4296], ["N", 0.1667, 0.3333, 0.4296], ["N", 0.3333, 0.6667, 0.4296], ["N", 0.3333, 0.1667, 0.4296], ["N", 0.5, 0.5, 0.4296], ["N", 0.6667, 0.8333, 0.4296], ["N", 0.5, 0.0, 0.4296], ["N", 0.6667, 0.3333, 0.4296], ["N", 0.8333, 0.6667, 0.4296], ["N", 0.8333, 0.1667, 0.4296], ["Ga", 0.0, 0.5, 0.3868], ["Ga", 0.1667, 0.8333, 0.3868], ["Ga", 0.0, 0.0, 0.3868], ["Ga", 0.1667, 0.3333, 0.3868], ["Ga", 0.3333, 0.6667, 0.3868], ["Ga", 0.3333, 0.1667, 0.3868], ["Ga", 0.5, 0.5, 0.3868], ["Ga", 0.6667, 0.8333, 0.3868], ["Ga", 0.5, 0.0, 0.3868], ["Ga", 0.6667, 0.3333, 0.3868], ["Ga", 0.8333, 0.6667, 0.3868], ["Ga", 0.8333, 0.1667, 0.3868], ["N", 0.1667, 0.6667, 0.3728], ["N", 0.3333, 1.0, 0.3728], ["N", 0.1667, 0.1667, 0.3728], ["N", 0.3333, 0.5, 0.3728], ["N", 0.5, 0.8333, 0.3728], ["N", 0.5, 0.3333, 0.3728], ["N", 0.6667, 0.6667, 0.3728], ["N", 0.8333, 1.0, 0.3728], ["N", 0.6667, 0.1667, 0.3728], ["N", 0.8333, 0.5, 0.3728], ["N", 0.0, 0.8333, 0.3728], ["N", 1.0, 0.3333, 0.3728], ["H", 0.3333, 1.0, 0.3504], ["H", 0.1667, 0.1667, 0.3504], ["H", 0.3333, 0.5, 0.3504], ["H", 0.5, 0.8333, 0.3504], ["H", 0.6667, 0.6667, 0.3504], ["H", 0.6667, 0.1667, 0.3504], ["H", 0.8333, 0.5, 0.3504], ["H", 0.0, 0.8333, 0.3504], ["H", 1.0, 0.3333, 0.3504], ["Ga", 0.9936, 0.4951, 0.9995], ["Ga", 0.1679, 0.8326, 0.0005], ["Ga", 0.0026, 0.9978, 0.0006], ["Ga", 0.1677, 0.3328, 0.0011], ["Ga", 0.333, 0.6638, 0.0008], ["Ga", 0.3367, 0.1658, 0.9979], ["Ga", 0.502, 0.5025, 0.0025], ["Ga", 0.6681, 0.8332, 0.0008], ["Ga", 0.5007, 0.9978, 0.9995], ["Ga", 0.6652, 0.3293, 0.0008], ["Ga", 0.8324, 0.6639, 0.9999], ["Ga", 0.8339, 0.1633, 0.0002], ["N", 0.1635, 0.6624, 0.0132], ["N", 0.3354, 0.0005, 0.0139], ["N", 0.1704, 0.1664, 0.0135], ["N", 0.3322, 0.499, 0.015], ["N", 0.4998, 0.8316, 0.0144], ["N", 0.4985, 0.3319, 0.0136], ["N", 0.6708, 0.6694, 0.015], ["N", 0.8366, 0.9979, 0.0143], ["N", 0.6666, 0.1634, 0.014], ["N", 0.8296, 0.497, 0.015], ["N", 0.0001, 0.8294, 0.014], ["N", 0.9993, 0.3311, 0.0136], ["Ga", 0.1659, 0.6659, 0.0564], ["Ga", 0.334, 0.0006, 0.0565], ["Ga", 0.1679, 0.1667, 0.0565], ["Ga", 0.333, 0.5001, 0.0574], ["Ga", 0.5001, 0.8334, 0.0569], ["Ga", 0.4994, 0.3324, 0.0566], ["Ga", 0.6681, 0.6677, 0.0573], ["Ga", 0.8339, 0.9997, 0.0569], ["Ga", 0.6666, 0.166, 0.0567], ["Ga", 0.8329, 0.4998, 0.057], ["Ga", 0.9998, 0.8324, 0.0567], ["Ga", 0.9997, 0.3332, 0.0566], ["N", 0.0, 0.5, 0.0709], ["N", 0.1667, 0.8333, 0.0709], ["N", 0.0, 0.0, 0.0709], ["N", 0.1667, 0.3333, 0.0709], ["N", 0.3333, 0.6667, 0.0709], ["N", 0.3333, 0.1667, 0.0709], ["N", 0.5, 0.5, 0.0709], ["N", 0.6667, 0.8333, 0.0709], ["N", 0.5, 0.0, 0.0709], ["N", 0.6667, 0.3333, 0.0709], ["N", 0.8333, 0.6667, 0.0709], ["N", 0.8333, 0.1667, 0.0709], ["Ga", 0.0, 0.5, 0.1137], ["Ga", 0.1667, 0.8333, 0.1137], ["Ga", 0.0, 0.0, 0.1137], ["Ga", 0.1667, 0.3333, 0.1137], ["Ga", 0.3333, 0.6667, 0.1137], ["Ga", 0.3333, 0.1667, 0.1137], ["Ga", 0.5, 0.5, 0.1137], ["Ga", 0.6667, 0.8333, 0.1137], ["Ga", 0.5, 0.0, 0.1137], ["Ga", 0.6667, 0.3333, 0.1137], ["Ga", 0.8333, 0.6667, 0.1137], ["Ga", 0.8333, 0.1667, 0.1137], ["N", 0.1667, 0.6667, 0.1277], ["N", 0.3333, 1.0, 0.1277], ["N", 0.1667, 0.1667, 0.1277], ["N", 0.3333, 0.5, 0.1277], ["N", 0.5, 0.8333, 0.1277], ["N", 0.5, 0.3333, 0.1277], ["N", 0.6667, 0.6667, 0.1277], ["N", 0.8333, 1.0, 0.1277], ["N", 0.6667, 0.1667, 0.1277], ["N", 0.8333, 0.5, 0.1277], ["N", 0.0, 0.8333, 0.1277], ["N", 1.0, 0.3333, 0.1277], ["Ga", 0.1667, 0.6667, 0.1706], ["Ga", 0.3333, 1.0, 0.1706], ["Ga", 0.1667, 0.1667, 0.1706], ["Ga", 0.3333, 0.5, 0.1706], ["Ga", 0.5, 0.8333, 0.1706], ["Ga", 0.5, 0.3333, 0.1706], ["Ga", 0.6667, 0.6667, 0.1706], ["Ga", 0.8333, 1.0, 0.1706], ["Ga", 0.6667, 0.1667, 0.1706], ["Ga", 0.8333, 0.5, 0.1706], ["Ga", 0.0, 0.8333, 0.1706], ["Ga", 1.0, 0.3333, 0.1706], ["N", 0.0, 0.5, 0.1846], ["N", 0.1667, 0.8333, 0.1846], ["N", 0.0, 0.0, 0.1846], ["N", 0.1667, 0.3333, 0.1846], ["N", 0.3333, 0.6667, 0.1846], ["N", 0.3333, 0.1667, 0.1846], ["N", 0.5, 0.5, 0.1846], ["N", 0.6667, 0.8333, 0.1846], ["N", 0.5, 0.0, 0.1846], ["N", 0.6667, 0.3333, 0.1846], ["N", 0.8333, 0.6667, 0.1846], ["N", 0.8333, 0.1667, 0.1846], ["Ga", 0.0, 0.5, 0.2274], ["Ga", 0.1667, 0.8333, 0.2274], ["Ga", 0.0, 0.0, 0.2274], ["Ga", 0.1667, 0.3333, 0.2274], ["Ga", 0.3333, 0.6667, 0.2274], ["Ga", 0.3333, 0.1667, 0.2274], ["Ga", 0.5, 0.5, 0.2274], ["Ga", 0.6667, 0.8333, 0.2274], ["Ga", 0.5, 0.0, 0.2274], ["Ga", 0.6667, 0.3333, 0.2274], ["Ga", 0.8333, 0.6667, 0.2274], ["Ga", 0.8333, 0.1667, 0.2274], ["N", 0.1667, 0.6667, 0.2414], ["N", 0.3333, 1.0, 0.2414], ["N", 0.1667, 0.1667, 0.2414], ["N", 0.3333, 0.5, 0.2414], ["N", 0.5, 0.8333, 0.2414], ["N", 0.5, 0.3333, 0.2414], ["N", 0.6667, 0.6667, 0.2414], ["N", 0.8333, 1.0, 0.2414], ["N", 0.6667, 0.1667, 0.2414], ["N", 0.8333, 0.5, 0.2414], ["N", 0.0, 0.8333, 0.2414], ["N", 1.0, 0.3333, 0.2414], ["H", 0.3333, 1.0, 0.2637], ["H", 0.1667, 0.1667, 0.2637], ["H", 0.3333, 0.5, 0.2637], ["H", 0.5, 0.8333, 0.2637], ["H", 0.6667, 0.6667, 0.2637], ["H", 0.6667, 0.1667, 0.2637], ["H", 0.8333, 0.5, 0.2637], ["H", 0.0, 0.8333, 0.2637], ["H", 1.0, 0.3333, 0.2637], ["O", 0.3221, 0.663, 0.6555], ["O", 0.3289, 0.8122, 0.8596], ["O", 0.4927, 0.0139, 0.6536], ["Ta", 0.6263, 0.7619, 0.7394], ["O", 0.7863, 0.4943, 0.7904], ["Ta", 0.1766, 0.5302, 0.6764], ["O", 0.7563, 0.1476, 0.8235], ["O", 0.1561, 0.534, 0.843], ["O", 0.6863, 0.8733, 0.8307], ["O", 0.0103, 0.0558, 0.7813], ["O", 0.2747, 0.1577, 0.8082], ["O", 0.6996, 0.1791, 0.7129], ["Zr", 0.5735, 0.5207, 0.8786], ["O", 0.0228, 0.6867, 0.8592], ["O", 0.1506, 0.8347, 0.6556], ["O", 0.8592, 0.2791, 0.7721], ["Zr", 0.996, 0.4598, 0.8735], ["Zr", 0.6668, 0.6546, 0.6754], ["O", 0.4907, 0.1917, 0.8785], ["O", 0.3293, 0.9305, 0.7192], ["O", 0.9191, 0.1191, 0.7178], ["O", 0.8877, 0.7835, 0.8119], ["O", 0.4999, 0.8274, 0.9174], ["O", 0.0719, 0.6812, 0.8059], ["O", 0.1453, 0.3745, 0.6551], ["O", 0.7353, 0.6832, 0.7595], ["O", 0.1778, 0.3453, 0.9607], ["O", 0.2531, 0.6979, 0.7609], ["Ta", 0.8832, 0.613, 0.8252], ["O", 0.7955, 0.0063, 0.9016], ["O", 0.5276, 0.5019, 0.6527], ["O", 0.6025, 0.9095, 0.7292], ["O", 0.7995, 0.8363, 0.7114], ["O", 0.3389, 0.678, 0.9598], ["Ta", 0.9703, 0.0002, 0.6997], ["O", 0.2503, 0.3108, 0.7577], ["O", 0.6569, 0.3228, 0.9601], ["O", 0.6559, 0.8382, 0.9598], ["O", 0.8523, 0.677, 0.6518], ["O", 0.4164, 0.3608, 0.8549], ["Ta", 0.7945, 0.5639, 0.7477], ["O", 0.5586, 0.2373, 0.8181], ["O", 0.1595, 0.0946, 0.713], ["O", 0.6152, 0.4135, 0.9127], ["O", 0.1048, 0.4031, 0.9024], ["O", 0.0154, 0.535, 0.656], ["Zr", 0.5144, 0.1994, 0.9228], ["O", 0.9839, 0.6482, 0.7504], ["Ta", 0.1685, 0.0074, 0.9344], ["O", 0.0533, 0.8459, 0.704], ["Ta", 0.7439, 0.2807, 0.8027], ["O", 0.8167, 0.124, 0.9609], ["O", 0.198, 0.7126, 0.9079], ["O", 0.8171, 0.592, 0.7043], ["O", 0.649, 0.375, 0.7412], ["O", 0.9436, 0.4742, 0.9607], ["O", 0.9359, 0.0522, 0.8396], ["Ta", 0.2775, 0.4874, 0.7532], ["O", 0.5146, 0.5486, 0.9641], ["O", 0.7913, 0.1524, 0.6545], ["O", 0.4942, 0.6514, 0.8643], ["O", 0.119, 0.6492, 0.7032], ["Ta", 0.1867, 0.8413, 0.8761], ["O", 0.8814, 0.2524, 0.8727], ["O", 0.8924, 0.5058, 0.9033], ["O", 0.0723, 0.8776, 0.9051], ["O", 0.673, 0.8073, 0.6537], ["O", 0.2979, 0.1394, 0.6523], ["Ta", 0.5338, 0.1843, 0.7361], ["O", 0.4783, 0.1704, 0.6957], ["Ta", 0.6454, 0.1667, 0.6718], ["O", 0.9867, 0.0078, 0.6592], ["O", 0.4001, 0.7453, 0.811], ["Ta", 0.4066, 0.1942, 0.8435], ["Ta", 0.8051, 0.4876, 0.9394], ["O", 0.5011, 0.987, 0.9587], ["Ta", 0.3301, 0.8193, 0.9358], ["O", 0.2268, 0.4889, 0.7139], ["Ta", 0.8565, 0.9322, 0.8064], ["Ta", 0.5305, 0.6722, 0.9353], ["Ta", 0.2037, 0.6246, 0.8073], ["Ta", 0.2028, 0.1174, 0.7716], ["O", 0.1986, 0.855, 0.96], ["O", 0.3475, 0.1545, 0.9564], ["O", 0.6622, 0.153, 0.9169], ["Zr", 0.7693, 0.0992, 0.7468], ["O", 0.2469, 0.0073, 0.8549], ["O", 0.5436, 0.6278, 0.7101], ["O", 0.4592, 0.6226, 0.7623], ["O", 0.8666, 0.4247, 0.834], ["O", 0.3807, 0.1748, 0.7528], ["O", 0.0378, 0.9923, 0.9612], ["Ta", 0.6878, 0.0127, 0.933], ["Ta", 0.7928, 0.0697, 0.8609], ["O", 0.7316, 0.5732, 0.8508], ["O", 0.6798, 0.3289, 0.6532], ["Ta", 0.1788, 0.7912, 0.7408], ["O", 0.3343, 0.9849, 0.9134], ["O", 0.3922, 0.4932, 0.9126], ["Zr", 0.266, 0.0223, 0.6854], ["O", 0.7441, 0.9258, 0.7728], ["O", 0.1905, 0.1713, 0.9124], ["O", 0.6039, 0.1235, 0.7681], ["O", 0.5946, 0.9813, 0.866], ["Ta", 0.2122, 0.3483, 0.9216], ["O", 0.8243, 0.6427, 0.9594], ["Ta", 0.9905, 0.6852, 0.6791], ["O", 0.1669, 0.9269, 0.7648], ["O", 0.6609, 0.6807, 0.9101], ["O", 0.1608, 0.4619, 0.7855], ["Ta", 0.4944, 0.8015, 0.8477]]}, "structure_after_r2scan": {"lattice_angstrom": [[9.567, 5.524, 0.0], [-9.567, 5.524, 0.0], [0.0, 0.0, 45.683]], "sites_fractional": [["Ga", 0.998, 0.5025, 0.614], ["Ga", 0.1665, 0.8361, 0.6147], ["Ga", 0.999, 0.0044, 0.6172], ["Ga", 0.1638, 0.3375, 0.6157], ["Ga", 0.3343, 0.6688, 0.6144], ["Ga", 0.3313, 0.1666, 0.6142], ["Ga", 0.501, 0.4996, 0.6141], ["Ga", 0.6676, 0.8329, 0.6145], ["Ga", 0.4981, 0.0002, 0.6132], ["Ga", 0.6651, 0.3345, 0.6127], ["Ga", 0.8335, 0.6701, 0.611], ["Ga", 0.8298, 0.1659, 0.6145], ["N", 0.1667, 0.6688, 0.6005], ["N", 0.3313, 0.999, 0.5997], ["N", 0.1634, 0.1707, 0.6016], ["N", 0.3329, 0.501, 0.601], ["N", 0.5003, 0.8335, 0.6007], ["N", 0.4977, 0.3318, 0.5999], ["N", 0.6659, 0.6666, 0.5987], ["N", 0.8341, 0.0018, 0.6009], ["N", 0.6651, 0.167, 0.5992], ["N", 0.8331, 0.5014, 0.5996], ["N", 0.0021, 0.8408, 0.6006], ["N", 0.9963, 0.3348, 0.6009], ["Ga", 0.1669, 0.6673, 0.5577], ["Ga", 0.3331, 0.9998, 0.5574], ["Ga", 0.1656, 0.1671, 0.5583], ["Ga", 0.3332, 0.4999, 0.5579], ["Ga", 0.5003, 0.8333, 0.5577], ["Ga", 0.4995, 0.333, 0.5574], ["Ga", 0.6661, 0.6666, 0.5569], ["Ga", 0.834, 0.0002, 0.5581], ["Ga", 0.6667, 0.1665, 0.5571], ["Ga", 0.8334, 0.4998, 0.557], ["Ga", 0.0012, 0.8358, 0.5577], ["Ga", 0.9994, 0.3333, 0.5579], ["N", 0.0, 0.5, 0.5433], ["N", 0.1667, 0.8333, 0.5433], ["N", 0.0, 0.0, 0.5433], ["N", 0.1667, 0.3333, 0.5433], ["N", 0.3333, 0.6667, 0.5433], ["N", 0.3333, 0.1667, 0.5433], ["N", 0.5, 0.5, 0.5433], ["N", 0.6667, 0.8333, 0.5433], ["N", 0.5, 0.0, 0.5433], ["N", 0.6667, 0.3333, 0.5433], ["N", 0.8333, 0.6667, 0.5433], ["N", 0.8333, 0.1667, 0.5433], ["Ga", 0.0, 0.5, 0.5005], ["Ga", 0.1667, 0.8333, 0.5005], ["Ga", 0.0, 0.0, 0.5005], ["Ga", 0.1667, 0.3333, 0.5005], ["Ga", 0.3333, 0.6667, 0.5005], ["Ga", 0.3333, 0.1667, 0.5005], ["Ga", 0.5, 0.5, 0.5005], ["Ga", 0.6667, 0.8333, 0.5005], ["Ga", 0.5, 0.0, 0.5005], ["Ga", 0.6667, 0.3333, 0.5005], ["Ga", 0.8333, 0.6667, 0.5005], ["Ga", 0.8333, 0.1667, 0.5005], ["N", 0.1667, 0.6667, 0.4865], ["N", 0.3333, 1.0, 0.4865], ["N", 0.1667, 0.1667, 0.4865], ["N", 0.3333, 0.5, 0.4865], ["N", 0.5, 0.8333, 0.4865], ["N", 0.5, 0.3333, 0.4865], ["N", 0.6667, 0.6667, 0.4865], ["N", 0.8333, 1.0, 0.4865], ["N", 0.6667, 0.1667, 0.4865], ["N", 0.8333, 0.5, 0.4865], ["N", 0.0, 0.8333, 0.4865], ["N", 1.0, 0.3333, 0.4865], ["Ga", 0.1667, 0.6667, 0.4436], ["Ga", 0.3333, 1.0, 0.4436], ["Ga", 0.1667, 0.1667, 0.4436], ["Ga", 0.3333, 0.5, 0.4436], ["Ga", 0.5, 0.8333, 0.4436], ["Ga", 0.5, 0.3333, 0.4436], ["Ga", 0.6667, 0.6667, 0.4436], ["Ga", 0.8333, 1.0, 0.4436], ["Ga", 0.6667, 0.1667, 0.4436], ["Ga", 0.8333, 0.5, 0.4436], ["Ga", 0.0, 0.8333, 0.4436], ["Ga", 1.0, 0.3333, 0.4436], ["N", 0.0, 0.5, 0.4296], ["N", 0.1667, 0.8333, 0.4296], ["N", 0.0, 0.0, 0.4296], ["N", 0.1667, 0.3333, 0.4296], ["N", 0.3333, 0.6667, 0.4296], ["N", 0.3333, 0.1667, 0.4296], ["N", 0.5, 0.5, 0.4296], ["N", 0.6667, 0.8333, 0.4296], ["N", 0.5, 0.0, 0.4296], ["N", 0.6667, 0.3333, 0.4296], ["N", 0.8333, 0.6667, 0.4296], ["N", 0.8333, 0.1667, 0.4296], ["Ga", 0.0, 0.5, 0.3868], ["Ga", 0.1667, 0.8333, 0.3868], ["Ga", 0.0, 0.0, 0.3868], ["Ga", 0.1667, 0.3333, 0.3868], ["Ga", 0.3333, 0.6667, 0.3868], ["Ga", 0.3333, 0.1667, 0.3868], ["Ga", 0.5, 0.5, 0.3868], ["Ga", 0.6667, 0.8333, 0.3868], ["Ga", 0.5, 0.0, 0.3868], ["Ga", 0.6667, 0.3333, 0.3868], ["Ga", 0.8333, 0.6667, 0.3868], ["Ga", 0.8333, 0.1667, 0.3868], ["N", 0.1667, 0.6667, 0.3728], ["N", 0.3333, 1.0, 0.3728], ["N", 0.1667, 0.1667, 0.3728], ["N", 0.3333, 0.5, 0.3728], ["N", 0.5, 0.8333, 0.3728], ["N", 0.5, 0.3333, 0.3728], ["N", 0.6667, 0.6667, 0.3728], ["N", 0.8333, 1.0, 0.3728], ["N", 0.6667, 0.1667, 0.3728], ["N", 0.8333, 0.5, 0.3728], ["N", 0.0, 0.8333, 0.3728], ["N", 1.0, 0.3333, 0.3728], ["H", 0.3333, 1.0, 0.3504], ["H", 0.1667, 0.1667, 0.3504], ["H", 0.3333, 0.5, 0.3504], ["H", 0.5, 0.8333, 0.3504], ["H", 0.6667, 0.6667, 0.3504], ["H", 0.6667, 0.1667, 0.3504], ["H", 0.8333, 0.5, 0.3504], ["H", 0.0, 0.8333, 0.3504], ["H", 1.0, 0.3333, 0.3504], ["Ga", 0.9944, 0.4953, 0.9992], ["Ga", 0.169, 0.8332, 0.0002], ["Ga", 0.0035, 0.9982, 0.0003], ["Ga", 0.1689, 0.3334, 0.0009], ["Ga", 0.3338, 0.6645, 0.0007], ["Ga", 0.3375, 0.1661, 0.9978], ["Ga", 0.5027, 0.5032, 0.0022], ["Ga", 0.6689, 0.8336, 0.0004], ["Ga", 0.5017, 0.9983, 0.9992], ["Ga", 0.6664, 0.3301, 0.0005], ["Ga", 0.8334, 0.6643, 0.9998], ["Ga", 0.8347, 0.1637, 0.9998], ["N", 0.1643, 0.663, 0.013], ["N", 0.3365, 0.0008, 0.0137], ["N", 0.1713, 0.1666, 0.0133], ["N", 0.3333, 0.4998, 0.0149], ["N", 0.501, 0.8322, 0.0142], ["N", 0.4996, 0.3326, 0.0134], ["N", 0.6717, 0.67, 0.0148], ["N", 0.8374, 0.9983, 0.014], ["N", 0.6677, 0.164, 0.0138], ["N", 0.8306, 0.4975, 0.0148], ["N", 0.0014, 0.8301, 0.0138], ["N", 0.0002, 0.3314, 0.0134], ["Ga", 0.1659, 0.666, 0.0564], ["Ga", 0.3342, 0.0007, 0.0564], ["Ga", 0.1679, 0.1667, 0.0564], ["Ga", 0.3331, 0.5002, 0.0573], ["Ga", 0.5003, 0.8336, 0.0568], ["Ga", 0.4995, 0.3326, 0.0565], ["Ga", 0.6682, 0.6678, 0.0571], ["Ga", 0.8339, 0.9997, 0.0567], ["Ga", 0.6666, 0.1661, 0.0566], ["Ga", 0.8329, 0.4999, 0.0569], ["Ga", 0.9999, 0.8325, 0.0566], ["Ga", 0.9998, 0.3332, 0.0565], ["N", 0.0, 0.5, 0.0709], ["N", 0.1667, 0.8333, 0.0709], ["N", 0.0, 0.0, 0.0709], ["N", 0.1667, 0.3333, 0.0709], ["N", 0.3333, 0.6667, 0.0709], ["N", 0.3333, 0.1667, 0.0709], ["N", 0.5, 0.5, 0.0709], ["N", 0.6667, 0.8333, 0.0709], ["N", 0.5, 0.0, 0.0709], ["N", 0.6667, 0.3333, 0.0709], ["N", 0.8333, 0.6667, 0.0709], ["N", 0.8333, 0.1667, 0.0709], ["Ga", 0.0, 0.5, 0.1137], ["Ga", 0.1667, 0.8333, 0.1137], ["Ga", 0.0, 0.0, 0.1137], ["Ga", 0.1667, 0.3333, 0.1137], ["Ga", 0.3333, 0.6667, 0.1137], ["Ga", 0.3333, 0.1667, 0.1137], ["Ga", 0.5, 0.5, 0.1137], ["Ga", 0.6667, 0.8333, 0.1137], ["Ga", 0.5, 0.0, 0.1137], ["Ga", 0.6667, 0.3333, 0.1137], ["Ga", 0.8333, 0.6667, 0.1137], ["Ga", 0.8333, 0.1667, 0.1137], ["N", 0.1667, 0.6667, 0.1277], ["N", 0.3333, 1.0, 0.1277], ["N", 0.1667, 0.1667, 0.1277], ["N", 0.3333, 0.5, 0.1277], ["N", 0.5, 0.8333, 0.1277], ["N", 0.5, 0.3333, 0.1277], ["N", 0.6667, 0.6667, 0.1277], ["N", 0.8333, 1.0, 0.1277], ["N", 0.6667, 0.1667, 0.1277], ["N", 0.8333, 0.5, 0.1277], ["N", 0.0, 0.8333, 0.1277], ["N", 1.0, 0.3333, 0.1277], ["Ga", 0.1667, 0.6667, 0.1706], ["Ga", 0.3333, 1.0, 0.1706], ["Ga", 0.1667, 0.1667, 0.1706], ["Ga", 0.3333, 0.5, 0.1706], ["Ga", 0.5, 0.8333, 0.1706], ["Ga", 0.5, 0.3333, 0.1706], ["Ga", 0.6667, 0.6667, 0.1706], ["Ga", 0.8333, 1.0, 0.1706], ["Ga", 0.6667, 0.1667, 0.1706], ["Ga", 0.8333, 0.5, 0.1706], ["Ga", 0.0, 0.8333, 0.1706], ["Ga", 1.0, 0.3333, 0.1706], ["N", 0.0, 0.5, 0.1846], ["N", 0.1667, 0.8333, 0.1846], ["N", 0.0, 0.0, 0.1846], ["N", 0.1667, 0.3333, 0.1846], ["N", 0.3333, 0.6667, 0.1846], ["N", 0.3333, 0.1667, 0.1846], ["N", 0.5, 0.5, 0.1846], ["N", 0.6667, 0.8333, 0.1846], ["N", 0.5, 0.0, 0.1846], ["N", 0.6667, 0.3333, 0.1846], ["N", 0.8333, 0.6667, 0.1846], ["N", 0.8333, 0.1667, 0.1846], ["Ga", 0.0, 0.5, 0.2274], ["Ga", 0.1667, 0.8333, 0.2274], ["Ga", 0.0, 0.0, 0.2274], ["Ga", 0.1667, 0.3333, 0.2274], ["Ga", 0.3333, 0.6667, 0.2274], ["Ga", 0.3333, 0.1667, 0.2274], ["Ga", 0.5, 0.5, 0.2274], ["Ga", 0.6667, 0.8333, 0.2274], ["Ga", 0.5, 0.0, 0.2274], ["Ga", 0.6667, 0.3333, 0.2274], ["Ga", 0.8333, 0.6667, 0.2274], ["Ga", 0.8333, 0.1667, 0.2274], ["N", 0.1667, 0.6667, 0.2414], ["N", 0.3333, 1.0, 0.2414], ["N", 0.1667, 0.1667, 0.2414], ["N", 0.3333, 0.5, 0.2414], ["N", 0.5, 0.8333, 0.2414], ["N", 0.5, 0.3333, 0.2414], ["N", 0.6667, 0.6667, 0.2414], ["N", 0.8333, 1.0, 0.2414], ["N", 0.6667, 0.1667, 0.2414], ["N", 0.8333, 0.5, 0.2414], ["N", 0.0, 0.8333, 0.2414], ["N", 1.0, 0.3333, 0.2414], ["H", 0.3333, 1.0, 0.2637], ["H", 0.1667, 0.1667, 0.2637], ["H", 0.3333, 0.5, 0.2637], ["H", 0.5, 0.8333, 0.2637], ["H", 0.6667, 0.6667, 0.2637], ["H", 0.6667, 0.1667, 0.2637], ["H", 0.8333, 0.5, 0.2637], ["H", 0.0, 0.8333, 0.2637], ["H", 1.0, 0.3333, 0.2637], ["O", 0.3172, 0.6615, 0.6557], ["O", 0.3372, 0.8154, 0.8601], ["O", 0.5028, 0.0125, 0.6535], ["Ta", 0.6353, 0.7834, 0.7389], ["O", 0.7873, 0.5018, 0.79], ["Ta", 0.173, 0.5276, 0.6766], ["O", 0.7654, 0.1513, 0.8227], ["O", 0.1621, 0.533, 0.8434], ["O", 0.6926, 0.8749, 0.8294], ["O", 0.0231, 0.0533, 0.7803], ["O", 0.2902, 0.1626, 0.8061], ["O", 0.7219, 0.2084, 0.7132], ["Zr", 0.5802, 0.5234, 0.8778], ["O", 0.0327, 0.6928, 0.8583], ["O", 0.1496, 0.8306, 0.6556], ["O", 0.8802, 0.2965, 0.7731], ["Zr", 0.0038, 0.4644, 0.874], ["Zr", 0.6673, 0.6578, 0.6759], ["O", 0.4877, 0.1953, 0.8792], ["O", 0.3096, 0.8934, 0.714], ["O", 0.935, 0.1339, 0.7177], ["O", 0.8989, 0.7886, 0.8118], ["O", 0.5029, 0.828, 0.9169], ["O", 0.0743, 0.6707, 0.8044], ["O", 0.1446, 0.3736, 0.6552], ["O", 0.749, 0.7105, 0.76], ["O", 0.184, 0.3458, 0.9607], ["O", 0.2553, 0.6869, 0.7606], ["Ta", 0.8926, 0.6195, 0.8252], ["O", 0.7989, 0.0088, 0.9011], ["O", 0.529, 0.5051, 0.6532], ["O", 0.6155, 0.9355, 0.7298], ["O", 0.803, 0.8518, 0.7111], ["O", 0.3395, 0.6793, 0.9598], ["Ta", 0.9789, 0.0082, 0.6992], ["O", 0.275, 0.3174, 0.7563], ["O", 0.6598, 0.3248, 0.9598], ["O", 0.6582, 0.8394, 0.9594], ["O", 0.8491, 0.6721, 0.6515], ["O", 0.4238, 0.3671, 0.8533], ["Ta", 0.794, 0.5795, 0.7489], ["O", 0.5702, 0.2428, 0.8194], ["O", 0.1668, 0.0974, 0.7138], ["O", 0.6211, 0.4158, 0.9125], ["O", 0.104, 0.3985, 0.9026], ["O", 0.0127, 0.5333, 0.6554], ["Zr", 0.5166, 0.2009, 0.923], ["O", 0.9818, 0.649, 0.7498], ["Ta", 0.1696, 0.0058, 0.9345], ["O", 0.0459, 0.8514, 0.702], ["Ta", 0.7569, 0.2899, 0.8033], ["O", 0.8191, 0.1266, 0.9605], ["O", 0.2017, 0.712, 0.9075], ["O", 0.8137, 0.6019, 0.7049], ["O", 0.6337, 0.4013, 0.7398], ["O", 0.9459, 0.475, 0.9604], ["O", 0.9439, 0.0573, 0.8384], ["Ta", 0.2946, 0.4939, 0.7526], ["O", 0.5165, 0.5485, 0.9638], ["O", 0.7994, 0.1565, 0.6545], ["O", 0.504, 0.6553, 0.8639], ["O", 0.1019, 0.6349, 0.7037], ["Ta", 0.1965, 0.8478, 0.8756], ["O", 0.8857, 0.2563, 0.8719], ["O", 0.8974, 0.5103, 0.903], ["O", 0.077, 0.8801, 0.9045], ["O", 0.6796, 0.8105, 0.6533], ["O", 0.3053, 0.135, 0.6528], ["Ta", 0.5582, 0.2113, 0.7359], ["O", 0.4826, 0.1544, 0.6972], ["Ta", 0.6521, 0.1664, 0.6721], ["O", 0.9944, 0.016, 0.6588], ["O", 0.4035, 0.7486, 0.811], ["Ta", 0.4136, 0.1995, 0.8427], ["Ta", 0.8082, 0.4902, 0.939], ["O", 0.5035, 0.9879, 0.9583], ["Ta", 0.3326, 0.8193, 0.9354], ["O", 0.2308, 0.491, 0.7141], ["Ta", 0.8665, 0.9376, 0.8055], ["Ta", 0.5335, 0.6723, 0.9348], ["Ta", 0.2094, 0.6183, 0.8071], ["Ta", 0.2157, 0.1206, 0.7695], ["O", 0.1993, 0.8549, 0.9596], ["O", 0.3494, 0.1535, 0.9564], ["O", 0.6626, 0.1525, 0.9162], ["Zr", 0.7914, 0.122, 0.7467], ["O", 0.253, 0.0095, 0.8536], ["O", 0.5462, 0.6505, 0.7095], ["O", 0.4734, 0.6357, 0.7622], ["O", 0.8742, 0.4303, 0.834], ["O", 0.3862, 0.1545, 0.7506], ["O", 0.0377, 0.9919, 0.9609], ["Ta", 0.6911, 0.0143, 0.9326], ["Ta", 0.8, 0.0743, 0.86], ["O", 0.7394, 0.5758, 0.8509], ["O", 0.6754, 0.3225, 0.6531], ["Ta", 0.1783, 0.7812, 0.7414], ["O", 0.3372, 0.9843, 0.9131], ["O", 0.3937, 0.4967, 0.9122], ["Zr", 0.2676, 0.0174, 0.6861], ["O", 0.7586, 0.9488, 0.7727], ["O", 0.1966, 0.1723, 0.9124], ["O", 0.6269, 0.1544, 0.7683], ["O", 0.6019, 0.9866, 0.8647], ["Ta", 0.2156, 0.3482, 0.9216], ["O", 0.827, 0.6443, 0.9592], ["Ta", 0.9873, 0.6846, 0.6794], ["O", 0.1753, 0.9244, 0.7639], ["O", 0.6655, 0.681, 0.9103], ["O", 0.1808, 0.4581, 0.7862], ["Ta", 0.5028, 0.805, 0.8472]]}, "definitions": "The barrier for holes is the channel's valence edge less the insulator's, and that for electrons is the insulator's conduction edge less the channel's. By our own rule, the glass's valence edge passes over one filled level for every 20 anions, which in oxides usually puts it 0.2 to 0.7 eV under the highest, and with nitrogen can put it further. Its conduction edge passes over up to as many empty levels that are spread over fewer than ten atoms.", "run_times": ["r²SCAN and HSE06 on the channel's crystal (4 atoms): 11 s on 16 vCPUs (Intel Xeon).", "melt, quench and vibrations of the glass with PET-MAD, 6 runs (102 atoms): 1,715 to 2,335 s each on 4 vCPUs (AMD EPYC).", "r²SCAN relaxation of the glass in the DFT code, 6 runs (102 atoms): 155 to 706 s each on 16 vCPUs (AMD EPYC, Intel Xeon).", "levels of the glass in the DFT code, once with HSE06 and twice with dielectric-dependent PBE0, 6 runs (102 atoms): 249 to 494 s each on 16 vCPUs (AMD EPYC, Intel Xeon).", "melt and quench of the insulator on the channel with PET-MAD, 10 runs (279 atoms): 646 to 1,707 s each on 16 vCPUs (AMD EPYC, Intel Xeon).", "r²SCAN relaxation of the stack in the DFT code, 10 runs (369 atoms): 388 to 2,560 s each on 16 vCPUs (AMD EPYC, Intel Xeon)."]}